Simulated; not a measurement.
{"material": "amorphous Al₀.₆Ca₀.₄O₁.₃ on GaN", "family": "amorphous insulators on GaN and silicon carbide", "design": {"channel": "GaN", "host": "Al", "guest": "Ca", "share": 0.4, "nitrogen": 0}, "what": "one cell of amorphous Al₀.₆Ca₀.₄O₁.₃", "formula": "Al30Ca20O65", "method": "Quenched from the melt with the learned potential PET-MAD, which also gave the vibrations, and relaxed with its cell in r²SCAN (our DFT code). The gap with vibrations is from one snapshot, so its difference from the gap at rest is noisy. A gap is at Γ. It passes over one filled level for every 20 anions, and up to as many empty ones that are spread over fewer than ten atoms. Our DFT code is version 0.2.0, and VASP is version 6.6.1, in our patched build r10. PET-MAD gives forces in two ways, as the gradient of its energy and by a quicker direct prediction, which needn't agree with it. This cell was quenched with the gradient, and the glasses in the method's own check against measurements with the direct forces. The optical permittivity is from r²SCAN in VASP.", "check_against_measurements": {"summary": "Barriers for holes were compared with 18 photoemission values from three groups, mostly of simple oxides on GaN. A change of insulator within one group's values was 0.63 eV off, against 1.03 eV for predicting no change, but among the metal oxides alone it was hardly better than predicting no change. Barriers for electrons failed the same check (1.6 eV off, no better than no change), and oxynitrides, the interface's own dipole and the other properties are unchecked.", "properties": {"barrier for holes": {"bar": "missed, with an error in a change of 0.63 eV, where 0.5 was allowed and predicting no change gives 1.03", "least_change_taken_as_resolved": "0.65 eV"}}, "failed": {"barrier for electrons": "an error in a change of 1.63 eV, against a bar of 0.50 and 1.60 for predicting no change"}}, "known_limit": "Against 12 measured cases on GaN and SiC, ten of this method's conduction edges were within about 0.8 eV, as often high as low. MgO's was about 3 eV too low, and that of an oxide of Al and Ti 1.5 eV too high. So a change in the barrier for electrons between insulators was no better than predicting none.", "caveats": ["By our own rule, a cell is partly crystallised if its cations' strongest Bragg peak is over half a perfect crystal's. Glassy ones have 0.15 to 0.4 of it, and some lie between.", "The hybrid's gaps of these glasses can miss those of real films by about 2 eV either way. Silica's is 9.9 eV against a measured 8.9 (Afanas'ev and Stesmans, 2000), and MgO's barriers on GaN are 2.3 eV for holes and 0.1 for electrons, against a measured 1.2 and 2.8 (Supardan and colleagues, 2019)."], "quench_ps": 13.8, "partly_crystallised": false, "density_g_cm3": 2.893, "optical_permittivity_zz": 2.804, "gap_ev": {"r2scan": 4.064, "hse06": 5.059, "dielectric_dependent_pbe0": 6.787, "dielectric_dependent_pbe0_with_vibrations": 6.671}, "cations": {"Al": {"anions_around": 4.167, "median_bond_angstrom": 1.773}, "Ca": {"anions_around": 6.0, "median_bond_angstrom": 2.404}}, "largest_force_left_ev_angstrom": 0.034, "structure_from_learned_potential": {"lattice_angstrom": [[11.517, 0.0, 0.0], [0.0, 11.517, 0.0], [0.0, 0.0, 11.517]], "sites_fractional": [["O", 0.743, 0.0017, 0.5253], ["Ca", 0.5917, 0.6757, 0.854], ["Ca", 0.1344, 0.1668, 0.0328], ["O", 0.1658, 0.3016, 0.5713], ["Ca", 0.4543, 0.5515, 0.5303], ["O", 0.7977, 0.6723, 0.1776], ["Ca", 0.5902, 0.3674, 0.392], ["Al", 0.6788, 0.2403, 0.1987], ["O", 0.3495, 0.5296, 0.6979], ["O", 0.4351, 0.8361, 0.7794], ["O", 0.0873, 0.2755, 0.8771], ["O", 0.8621, 0.9986, 0.3271], ["O", 0.9479, 0.4403, 0.7806], ["O", 0.3598, 0.4967, 0.9622], ["O", 0.8672, 0.8888, 0.8211], ["Ca", 0.5038, 0.2845, 0.6914], ["Ca", 0.6911, 0.9904, 0.9021], ["O", 0.9326, 0.8867, 0.5835], ["O", 0.7662, 0.3345, 0.2775], ["Ca", 0.9175, 0.2376, 0.7722], ["Al", 0.1573, 0.2105, 0.2921], ["Al", 0.2936, 0.0523, 0.5135], ["Al", 0.935, 0.6777, 0.2609], ["Ca", 0.8088, 0.5138, 0.0209], ["Al", 0.4049, 0.1987, 0.9061], ["O", 0.1332, 0.0628, 0.5469], ["Al", 0.2004, 0.5781, 0.6865], ["Al", 0.664, 0.3482, 0.8982], ["Al", 0.4281, 0.9903, 0.7447], ["Ca", 0.2397, 0.8698, 0.9618], ["O", 0.2092, 0.73, 0.6699], ["O", 0.6521, 0.4993, 0.9099], ["O", 0.1688, 0.6865, 0.9588], ["O", 0.6364, 0.927, 0.248], ["O", 0.095, 0.5406, 0.5836], ["Al", 0.8507, 0.7905, 0.7057], ["O", 0.4401, 0.7769, 0.2824], ["O", 0.0405, 0.0467, 0.7639], ["O", 0.247, 0.8711, 0.1737], ["Ca", 0.1791, 0.5169, 0.3375], ["O", 0.8435, 0.4339, 0.5716], ["Al", 0.0315, 0.6505, 0.017], ["O", 0.5991, 0.5593, 0.3993], ["O", 0.0163, 0.4937, 0.0167], ["Al", 0.3013, 0.2833, 0.4992], ["O", 0.3246, 0.9549, 0.6333], ["O", 0.278, 0.5822, 0.1692], ["O", 0.3385, 0.3023, 0.8091], ["Ca", 0.5106, 0.8731, 0.1006], ["Al", 0.0683, 0.2044, 0.5113], ["Al", 0.3174, 0.4494, 0.8261], ["Al", 0.4669, 0.1443, 0.1135], ["O", 0.187, 0.3429, 0.2277], ["O", 0.5152, 0.0151, 0.4728], ["O", 0.5334, 0.2757, 0.1616], ["Al", 0.3075, 0.7305, 0.2092], ["O", 0.8631, 0.1033, 0.9156], ["Al", 0.2922, 0.619, 0.0186], ["Al", 0.8509, 0.1904, 0.0401], ["O", 0.3637, 0.1768, 0.5922], ["O", 0.1675, 0.0805, 0.2146], ["Ca", 0.7348, 0.6045, 0.54], ["Ca", 0.0606, 0.7295, 0.5117], ["O", 0.6005, 0.4497, 0.6154], ["O", 0.6348, 0.1566, 0.3253], ["Al", 0.0564, 0.4245, 0.8847], ["Al", 0.284, 0.9932, 0.2578], ["O", 0.0314, 0.7223, 0.1509], ["O", 0.7627, 0.3139, 0.014], ["O", 0.8921, 0.6861, 0.961], ["O", 0.8461, 0.9078, 0.1005], ["O", 0.9114, 0.6615, 0.646], ["Ca", 0.2019, 0.1772, 0.7377], ["O", 0.3461, 0.0718, 0.8421], ["Al", 0.0011, 0.0195, 0.6216], ["O", 0.3813, 0.3951, 0.4413], ["Ca", 0.358, 0.3904, 0.1371], ["O", 0.0748, 0.9721, 0.9885], ["O", 0.1716, 0.4977, 0.8155], ["Ca", 0.636, 0.7116, 0.2948], ["O", 0.5243, 0.048, 0.0114], ["O", 0.5417, 0.2591, 0.888], ["O", 0.4223, 0.7556, 0.5408], ["Ca", 0.6015, 0.8532, 0.577], ["O", 0.3794, 0.7406, 0.0462], ["Al", 0.8027, 0.7709, 0.0515], ["O", 0.3427, 0.2075, 0.046], ["O", 0.7275, 0.7805, 0.4501], ["Al", 0.3392, 0.8035, 0.6623], ["O", 0.6613, 0.2363, 0.5515], ["Al", 0.7715, 0.9868, 0.206], ["O", 0.9443, 0.7913, 0.3646], ["O", 0.2961, 0.9406, 0.4028], ["O", 0.9888, 0.5491, 0.3191], ["O", 0.428, 0.0479, 0.2306], ["O", 0.7311, 0.3024, 0.7668], ["Al", 0.3561, 0.7979, 0.41], ["Al", 0.5531, 0.0304, 0.3277], ["Al", 0.9546, 0.5123, 0.6476], ["Al", 0.723, 0.3612, 0.6291], ["O", 0.243, 0.7052, 0.3672], ["Al", 0.965, 0.9879, 0.8842], ["O", 0.9738, 0.2202, 0.1159], ["O", 0.0256, 0.232, 0.37], ["Ca", 0.0313, 0.9176, 0.1866], ["O", 0.7016, 0.7498, 0.7036], ["O", 0.9401, 0.1606, 0.5846], ["Ca", 0.822, 0.1738, 0.4144], ["Ca", 0.9589, 0.374, 0.2333], ["Al", 0.8377, 0.8897, 0.4423], ["O", 0.2658, 0.1722, 0.3969], ["O", 0.5666, 0.0427, 0.7023], ["Al", 0.6237, 0.0866, 0.5609], ["O", 0.7475, 0.1192, 0.1303], ["O", 0.6618, 0.7985, 0.9931]]}, "structure_after_r2scan": {"lattice_angstrom": [[11.264, 0.033, 0.303], [0.033, 11.353, -0.009], [0.303, -0.009, 11.907]], "sites_fractional": [["O", 0.7289, 0.9964, 0.5012], ["Ca", 0.5747, 0.6853, 0.8634], ["Ca", 0.1365, 0.1673, 0.0303], ["O", 0.1565, 0.3235, 0.5462], ["Ca", 0.4633, 0.5586, 0.5372], ["O", 0.8144, 0.6899, 0.2055], ["Ca", 0.5815, 0.3728, 0.3998], ["Al", 0.6605, 0.2182, 0.2273], ["O", 0.3584, 0.5524, 0.7091], ["O", 0.4347, 0.8485, 0.7561], ["O", 0.0877, 0.2712, 0.8728], ["O", 0.867, 0.9908, 0.3146], ["O", 0.9459, 0.4565, 0.7986], ["O", 0.3656, 0.4935, 0.9643], ["O", 0.8956, 0.8739, 0.8293], ["Ca", 0.5181, 0.2654, 0.6891], ["Ca", 0.7054, 0.9534, 0.9088], ["O", 0.9254, 0.8973, 0.5893], ["O", 0.7541, 0.3174, 0.2893], ["Ca", 0.9077, 0.2353, 0.7853], ["Al", 0.1606, 0.2107, 0.2958], ["Al", 0.3059, 0.0534, 0.5023], ["Al", 0.941, 0.6754, 0.2862], ["Ca", 0.8248, 0.5199, 0.9521], ["Al", 0.3997, 0.208, 0.902], ["O", 0.1318, 0.0786, 0.5467], ["Al", 0.2039, 0.5932, 0.7034], ["Al", 0.6637, 0.3467, 0.8831], ["Al", 0.4249, 0.0032, 0.7266], ["Ca", 0.2586, 0.8645, 0.9187], ["O", 0.1979, 0.7477, 0.6959], ["O", 0.6476, 0.4998, 0.887], ["O", 0.184, 0.6887, 0.9795], ["O", 0.6424, 0.9167, 0.2349], ["O", 0.1006, 0.5551, 0.6026], ["Al", 0.8495, 0.8038, 0.7096], ["O", 0.4581, 0.8243, 0.3088], ["O", 0.0395, 0.055, 0.7602], ["O", 0.2373, 0.8546, 0.1853], ["Ca", 0.1519, 0.4855, 0.4112], ["O", 0.8669, 0.4264, 0.5816], ["Al", 0.0517, 0.6345, 0.0387], ["O", 0.6023, 0.5601, 0.3922], ["O", 0.0269, 0.4807, 0.0232], ["Al", 0.3022, 0.2884, 0.4912], ["O", 0.3087, 0.9684, 0.6327], ["O", 0.3076, 0.601, 0.1633], ["O", 0.3434, 0.3102, 0.8032], ["Ca", 0.5015, 0.8567, 0.1034], ["Al", 0.0582, 0.2141, 0.5118], ["Al", 0.3285, 0.4596, 0.8288], ["Al", 0.4657, 0.1327, 0.1051], ["O", 0.1809, 0.3517, 0.2417], ["O", 0.4749, 0.0098, 0.4632], ["O", 0.5264, 0.2598, 0.1707], ["Al", 0.2142, 0.7071, 0.2272], ["O", 0.8644, 0.0925, 0.9225], ["Al", 0.3221, 0.6314, 0.0183], ["Al", 0.8447, 0.1921, 0.0364], ["O", 0.3612, 0.1889, 0.5844], ["O", 0.1652, 0.0811, 0.2148], ["Ca", 0.7732, 0.5784, 0.4856], ["Ca", 0.062, 0.7467, 0.5301], ["O", 0.6142, 0.448, 0.5928], ["O", 0.6165, 0.1241, 0.3425], ["Al", 0.0629, 0.4207, 0.8881], ["Al", 0.2739, 0.982, 0.2599], ["O", 0.0645, 0.6849, 0.1837], ["O", 0.7837, 0.317, 0.9721], ["O", 0.9183, 0.6875, 0.9935], ["O", 0.8547, 0.9106, 0.0942], ["O", 0.8971, 0.6659, 0.6511], ["Ca", 0.2052, 0.1789, 0.7293], ["O", 0.3484, 0.0794, 0.8352], ["Al", 0.9996, 0.0293, 0.6241], ["O", 0.3727, 0.4131, 0.4436], ["Ca", 0.3549, 0.3948, 0.1431], ["O", 0.0929, 0.9749, 0.9792], ["O", 0.1762, 0.5026, 0.8218], ["Ca", 0.6351, 0.7198, 0.3018], ["O", 0.5311, 0.0282, 0.013], ["O", 0.5442, 0.2522, 0.8887], ["O", 0.4008, 0.7552, 0.535], ["Ca", 0.6031, 0.8557, 0.5877], ["O", 0.4138, 0.7466, 0.9775], ["Al", 0.8105, 0.7648, 0.0731], ["O", 0.3431, 0.2071, 0.0421], ["O", 0.7318, 0.7709, 0.4568], ["Al", 0.33, 0.8156, 0.6558], ["O", 0.6662, 0.2365, 0.5321], ["Al", 0.7742, 0.9871, 0.2009], ["O", 0.9601, 0.7938, 0.3787], ["O", 0.2651, 0.9353, 0.4039], ["O", 0.9599, 0.5425, 0.3564], ["O", 0.4174, 0.0356, 0.2197], ["O", 0.723, 0.2977, 0.7489], ["Al", 0.3427, 0.7965, 0.406], ["Al", 0.5257, 0.9847, 0.3195], ["Al", 0.9532, 0.5203, 0.6632], ["Al", 0.7329, 0.3531, 0.6142], ["O", 0.2275, 0.6926, 0.3761], ["Al", 0.9786, 0.9863, 0.8842], ["O", 0.9671, 0.2193, 0.1125], ["O", 0.0214, 0.2311, 0.3726], ["Ca", 0.0347, 0.9287, 0.1714], ["O", 0.6956, 0.8046, 0.739], ["O", 0.9285, 0.1675, 0.5896], ["Ca", 0.8258, 0.1647, 0.4101], ["Ca", 0.9542, 0.3749, 0.2268], ["Al", 0.8356, 0.8889, 0.4368], ["O", 0.2744, 0.1756, 0.3905], ["O", 0.5539, 0.0603, 0.6624], ["Al", 0.6043, 0.0914, 0.5117], ["O", 0.7428, 0.1241, 0.1358], ["O", 0.673, 0.7729, 0.0107]]}, "run_times": ["r²SCAN and HSE06 on the channel's crystal in our DFT code (4 atoms): 11 s on 16 vCPUs (Intel Xeon).", "melt and quench of the insulator on the channel with PET-MAD, 10 runs (299 atoms): 815 to 3,025 s each on 16 vCPUs (AMD EPYC, Intel Xeon).", "r²SCAN relaxation of the stack in our DFT code, 10 runs (389 atoms): 316 to 1,166 s each on 16 vCPUs (AMD EPYC, Intel Xeon).", "melt, quench and vibrations of the glass with PET-MAD, on its energy's gradient, 6 runs (115 atoms): 3,771 to 4,023 s each on 4 vCPUs (AMD EPYC).", "r²SCAN relaxation of the glass in our DFT code, 6 runs (115 atoms): 104 to 429 s each on 16 vCPUs (AMD EPYC, Intel Xeon).", "levels of the glass in our DFT code, once with HSE06 and twice with dielectric-dependent PBE0, 6 runs (115 atoms): 161 to 285 s each on 16 vCPUs (AMD EPYC, Intel Xeon)."]}